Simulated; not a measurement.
{"formula": "MnAu5Al2", "space_group": "Pbam", "property": "orbital make-up of the electronic states", "method": {"name": "r²SCAN, with Löwdin's projections of the states", "program": "our DFT code", "known_error": "In our tests on 61 crystals, our DFT code and VASP agreed within 0.05 eV on a centre and 1 point on a share nine times in ten, but another choice of orbitals often changes a share by 10 to 60% of itself, and typically moves a centre by 0.1 eV, or by 0.3 for an early metal's d and 0.7 for a metal's p."}, "notes": ["Our DFT code projects the states on free atoms' orbitals, made orthogonal by Löwdin's method, and our own script averages over energy, so counts and shares are approximate.", "A shell's centre is the mean energy of the middle 80% of its filled states, over all its element's atoms, and its marks are the means around their 10% and 90% points. Its count includes its share of the bonds, so a formally empty shell has one too.", "Energies are from the Fermi level, and states are counted down to −12 eV, or −17 for Al 3p. A shell may have gaps between its marks, so its centre is a mean and needn't be a level. Weight in a distant band can pull a mark far out, and the centre too.", "Densities of states are of both spins, and are converged to about 5%, except beside narrow peaks and in dips. Those at the Fermi level are averaged over about 0.1 eV, so beside a steep edge they take in its tail.", "The rest of the states lies in shells that aren't named, such as most elements' outer s, or in no orbital, as between the atoms. Most metals' empty p shells aren't projected on, so their neighbours' counts and shares take in part of that weight.", "These states are calculated without spin–orbit coupling, which would split Au 5d.", "The remaining notes are on the crystal's structure and ground state.", "r²SCAN can give a metal moments that are too large, or that the real one lacks, and can choose the wrong order."], "caution": "The crystal's structure or ground state is in some doubt; see the notes after the results.", "values": {"filled_shells": {"Mn 3d": {"electrons_per_atom": 5.5, "centre_eV": -3.45, "lower_mark_eV": -5.9, "upper_mark_eV": -1.7}, "Au 5d": {"electrons_per_atom": 9.7, "centre_eV": -5.27, "lower_mark_eV": -6.9, "upper_mark_eV": -3.3}, "Al 3p": {"electrons_per_atom": 2.5, "centre_eV": -4.5, "lower_mark_eV": -8.1, "upper_mark_eV": -0.7}}, "states_at_the_fermi_level_per_eV_per_atom": 0.23, "mean_states_per_eV_per_atom_in_ranges_from_the_fermi_level": {"−1.5 to 0 eV": 0.33, "−0.3 to 0 eV": 0.26, "0 to 0.3 eV": 0.24, "0 to 1.5 eV": 0.34}, "shares_at_the_fermi_level_percent": {"Al 3p": 29, "Mn 3d": 16, "Au 5d": 16, "the rest": 39}, "states_at_the_fermi_level_per_eV_per_atom_of_its_element": {"Mn 3d": 0.29, "Au 5d": 0.058, "Al 3p": 0.26}}, "structure": {"cell": {"a": 5.561, "b": 10.958, "c": 4.349}, "sites": [["Mn", "2a", 0, 0, 0], ["Au", "2c", 0, 0.5, 0], ["Au", "4g", 0.1347, 0.2351, 0], ["Au", "4h", 0.1894, 0.8888, 0.5], ["Al", "4h", 0.1805, 0.6292, 0.5]], "relaxed_in": "r²SCAN", "starting_structure": "a calculated one from the Alexandria database"}, "ground_state": {"method": "r²SCAN", "program": "our DFT code", "energy_above_hull_meV_per_atom": 66, "magnetic_order": "antiferromagnetic"}, "notes_on_the_results": {"notes": ["Within 1.5 eV of the Fermi level the density of states, per eV and atom and averaged over about 0.1 eV, is highest (0.47) at +1.45 eV. Within 1.5 eV of the Fermi level it is lowest (0.23) at +0.05 eV.", "The remaining notes are on the crystal's structure and ground state.", "In its magnetic order, a distortion shifts atoms by up to 0.02 Å, which is averaged out in the structure that is given."]}, "run_times": {"this_property": ["Our DFT code, r²SCAN single point with density of states (32 atoms, 128 k-points, 540-point k-mesh for the density of states, spin-polarised): 14 min on 16 vCPUs (Intel Xeon)."]}}